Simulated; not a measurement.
{"formula": "KZnF3", "space_group": "Pm-3m", "property": "relaxed structure and ground state", "method": {"name": "SCAN", "program": "VASP 6.6.1", "in_general": "The crystal is relaxed with density functional theory in VASP, a plane-wave PAW code, using SCAN, a meta-GGA functional, with spin. DFT starts from a learned potential's guess (PET-MAD or PET-OMat) where that lies near the starting structure, and from the starting structure too where the guess goes far. A few collinear magnetic orders are tried wherever a moment survives, and the relaxation keeps the starting symmetry unless such an order lowers it. All this is at 0 K, for perfectly ordered crystals, without zero-point energy, spin–orbit coupling, a Hubbard U or long-range dispersion forces. VASP gives the energies, forces and stresses, and our own optimiser moves the atoms and the cell, with the stress corrected for the finite cutoff."}, "values": {"volume_Å3_per_atom": 13.09, "density_g_per_cm3": 4.1, "formation_energy_eV_per_atom": -2.834, "band_gap_eV": 4.56, "least_direct_gap_eV": 6.59, "magnetic_order": "none"}, "structure": {"cell": {"a": 4.03}, "sites": [["K", "1a", 0, 0, 0], ["Zn", "1b", 0.5, 0.5, 0.5], ["F", "3c", 0, 0.5, 0.5]], "relaxed_in": "SCAN", "starting_structure": "a measured one from the Crystallography Open Database", "before_relaxation": {"space_group": "Pm-3m", "cell": {"a": 4.05}, "sites": [["K", "1a", 0, 0, 0], ["Zn", "1b", 0.5, 0.5, 0.5], ["F", "3c", 0, 0.5, 0.5]]}}, "measured": ["Measured at an unlisted temperature: a = 4.050 Å (Wyckoff, The Structure of Crystals, second edition, 1931; COD 5910077). Cells that old were often given in kX units, and so may be 0.2% too short. The relaxed volume is 1.5% smaller."], "notes_on_the_results": {"notes": ["Relaxed KZnF₃: space group Pm-3m, 5 atoms in the primitive cell, 13.09 Å³ per atom, 4.10 g/cm³", "Neighbours: K has 12 F at 2.85 Å [KF₁₂ cuboctahedron]. Zn has 6 F at 2.02 Å [ZnF₆ octahedron]. F has 2 Zn at 2.02 Å (180° apart) and 4 K at 2.85 Å. The shortest K–Zn distance is 3.49 Å.", "Formation energy: −2.834 eV per atom, from bcc K (space group Im-3m), hcp Zn (space group P6_3/mmc) and F₂ molecules.", "Magnetism: no moments survive from a start with parallel spins.", "Band gap (SCAN): 4.56 eV, indirect, from R to Γ. The least direct gap is 6.59 eV, at Γ."]}, "run_times": {"this_calculation": ["VASP, SCAN single point, 2 runs (5 atoms): 52 s (500 k-points) and 68 s (5×5×5 k-mesh, spin-polarised, light settings) on 4 vCPUs (Intel Xeon).", "The learned potential PET-OMat, finite-difference Hessian to precondition DFT's relaxation (5 atoms): 10 s on 4 vCPUs (AMD EPYC).", "VASP, SCAN relaxation (5 atoms, 5×5×5 k-mesh, 3 steps): 2.0 min on 4 vCPUs (Intel Xeon).", "VASP, SCAN single point with band energies (5 atoms, 128 k-points, bands at 49 k-points): 2.2 min on 4 vCPUs (Intel Xeon).", "Together these used 26 vCPU-minutes."]}}